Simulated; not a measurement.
{"formula": "PbTiO3", "space_group": "P4mm", "property": "Seebeck coefficient against doping and temperature", "of": {"carriers": "electrons"}, "method": {"name": "Boltzmann equation at a constant relaxation time, on HSE06's bands with spin–orbit coupling, as our own script fitted them to its levels and r²SCAN's", "program": "The DFT code and BoltzTraP2 26.3.1", "known_error": "In our only tests with gaps over 1 eV in r²SCAN, on three oxides and TiCoSb, whose gaps reach 2.2 eV, it fell short of all 14 measured coefficients, typically by a third."}, "notes": ["BoltzTraP2 interpolated the bands from 278 k-points that symmetry leaves distinct, and misses further points near the edges by about 1 meV.", "Each mass is that of one parabolic band with as many electrons and the same conductivity or Seebeck coefficient.", "While one sign of carrier conducts, the coefficient depends on how the relaxation time changes with energy, and not on its length. The second set of values has scattering in proportion to the density of states, which in doped crystals missed measurements by more, nearly always falling short, and sometimes had the wrong sign.", "The highest power factor is sought among the dopings of 10¹⁷ to 10²¹ per cm³ that give the coefficient the carriers' own sign, and leave the Fermi level within 0.5 eV of the gap.", "Doping only moves the Fermi level in the static crystal's bands, which is crude at 10²¹ per cm³. Phonon drag and polarons are left out, and whether the crystal can be so doped or so heated isn't calculated.", "The remaining notes are on the crystal's structure and ground state.", "The gap in r²SCAN is typically 20 to 30% too narrow, by our tests."], "caution": "Some of these results are doubtful; see the notes after them.", "values": {"net_doping_per_cm3": [1e+18, 1e+19, 1e+20, 1e+21], "seebeck_coefficient_microvolt_per_K": {"300 K": [-605, -407, -210, -45], "600 K": [-667, -468, -271, -86], "900 K": [-704, -506, -308, -118]}, "seebeck_coefficient_with_scattering_by_density_of_states_microvolt_per_K": {"300 K": [-595, -397, -201, -36], "600 K": [-654, -456, -258, -70], "900 K": [-687, -488, -290, -95]}, "seebeck_coefficient_by_axis_microvolt_per_K": {"a": {"300 K": [-605, -407, -210, -45], "600 K": [-667, -468, -270, -85], "900 K": [-704, -505, -307, -117]}, "c": {"300 K": [-686, -488, -297, -101], "600 K": [-785, -588, -388, -184], "900 K": [-877, -684, -485, -292]}}, "conductivity_over_relaxation_time_1e18_per_ohm_m_s": {"300 K": [0.028, 0.28, 2.8, 24], "600 K": [0.026, 0.26, 2.6, 23], "900 K": [0.024, 0.24, 2.4, 22]}, "conductivity_over_relaxation_time_by_axis_1e18_per_ohm_m_s": {"a": {"300 K": [0.042, 0.42, 4.1, 36], "600 K": [0.039, 0.39, 3.9, 35], "900 K": [0.037, 0.37, 3.6, 33]}, "c": {"300 K": [5.3e-05, 0.00053, 0.0059, 0.18], "600 K": [0.00011, 0.0011, 0.012, 0.23], "900 K": [0.00021, 0.0021, 0.022, 0.36]}}, "fermi_level_above_the_conduction_band_bottom_eV": {"300 K": [-0.13, -0.07, 0.0, 0.15], "600 K": [-0.3, -0.18, -0.05, 0.15], "900 K": [-0.48, -0.3, -0.12, 0.13]}, "conductivity_mass_in_electron_masses": {"300 K": [1.0, 1.0, 1.0, 1.2], "600 K": [1.1, 1.1, 1.1, 1.2], "900 K": [1.2, 1.2, 1.2, 1.3]}, "seebeck_mass_in_electron_masses": {"300 K": [2.4, 2.4, 2.2, 1.5], "600 K": [1.9, 1.9, 1.9, 1.5], "900 K": [1.7, 1.7, 1.7, 1.5]}, "highest_power_factor_over_relaxation_time_1e10_W_per_m_K2_s": {"300 K": 13, "600 K": 24, "900 K": 34}, "doping_at_that_power_factor_per_cm3": {"300 K": 2e+20, "600 K": 3e+20, "900 K": 5e+20}, "seebeck_coefficient_at_that_power_factor_microvolt_per_K": {"300 K": -171, "600 K": -170, "900 K": -172}, "gap_of_these_bands_eV": 3.04}, "structure": {"cell": {"a": 3.842, "c": 4.486}, "sites": [["Pb", "1a", 0, 0, 0], ["Ti", "1b", 0.5, 0.5, 0.4515], ["O", "1b", 0.5, 0.5, 0.8396], ["O", "2c", 0.5, 0, 0.3486]], "relaxed_in": "r²SCAN", "starting_structure": "a measured one from the Crystallography Open Database"}, "ground_state": {"method": "r²SCAN", "program": "dft", "energy_above_hull_meV_per_atom": 0, "magnetic_order": "none"}, "notes_on_the_results": {"notes": ["The bands are r²SCAN's, corrected by a fit to HSE06's own levels at 66 k-points. Near the edges the fit misses a point that is left out of it by about 3 meV, on average.", "The bands have a gap of 3.04 eV, against a gap of 2.13 eV in r²SCAN with spin–orbit coupling.", "Within 0.3 eV of their bottom, the conduction bands have minima at Z (one valley). Valleys with a barrier of under 15 meV between them count as one.", "The values without an axis are for grains of all orientations side by side. It can conduct under 5% as well along c as it does at best, so the coefficient there is of little use.", "The remaining notes are on the crystal's structure and ground state.", "Its cell's c ends 8% longer than in the measured structure from which it began, which is beyond the usual error."]}, "run_times": {"this_property": ["r²SCAN+SOC single point with band energies, 5 runs (5 atoms, 150 k-points): from 16 s (bands at 5 k-points) to 29 s (bands at 82 k-points) on 4 vCPUs (AMD EPYC), summing to 1.9 min.", "r²SCAN+SOC single point with band energies (5 atoms, 150 k-points, bands at 129 k-points): 17 s on 16 vCPUs (AMD EPYC).", "Gaussian-process model of a hybrid's correction to the bands, 3 runs: 1 to 2 s each on 4 vCPUs (AMD EPYC), summing to 4 s.", "HSE06+SOC single point with band energies, 2 runs (5 atoms, 5×5×5 k-mesh, light settings): 2.5 min (bands at 20 k-points) and 5.3 min (bands at 28 k-points) on 16 vCPUs.", "BoltzTraP2, band interpolation and Boltzmann transport (5 atoms, 8 bands, 278 irreducible k-points): 10 s on 4 vCPUs (AMD EPYC).", "BoltzTraP2, band interpolation and search for valleys (5 atoms, 8 bands, 278 irreducible k-points): 5 s on 4 vCPUs (AMD EPYC).", "Together these used 2.3 vCPU-hours."]}}